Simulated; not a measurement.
{"formula": "Er2ReB6", "space_group": "Pbam", "property": "plasma frequency and Fermi velocity", "method": {"name": "r²SCAN", "program": "Our DFT code and BoltzTraP2 26.3.1", "known_error": "In our tests on 28 metals, its plasma frequencies missed the measured ones by 13% in the median and were mostly too high, most of all in the magnets Fe and FeSn, at 1.7 and 2.6 times the measured."}, "notes": ["BoltzTraP2 interpolated the bands from 650 irreducible k-points. The sums over the Fermi surface are at 300 K, without spin–orbit coupling. The plasma frequency is Drude's, unscreened. All electrons are taken to have one mean free path λ, which isn't calculated. Correlations that make electrons heavier are left out.", "The remaining notes are on the crystal's structure and ground state.", "Er is calculated as trivalent, with its 4f electrons held in the core, so their moment and levels are left out. Its PAW file is pslibrary's, regenerated with an added f projector that was set by agreement with VASP.", "The ground state's values with spin–orbit coupling are our DFT code's without it, plus the changes that VASP finds in r²SCAN, since our DFT code can't add it with our PAW files that hold 4f electrons in the core."], "values": {"plasma_frequency_eV": 2.37, "rms_fermi_velocity_1e5_m_per_s": 3.56, "resistivity_times_mean_free_path_1e-16_ohm_m2": 34.2, "lowest_plasma_frequency_eV": 1.31, "highest_plasma_frequency_eV": 3.42, "resistivity_times_mean_free_path_along_best_axis_1e-16_ohm_m2": 16.5, "resistivity_times_mean_free_path_along_worst_axis_1e-16_ohm_m2": 112}, "structure": {"cell": {"a": 9.108, "b": 11.468, "c": 3.646}, "sites": [["Er", "4g", 0.0573, 0.1302, 0], ["Er", "4g", 0.1766, 0.414, 0], ["Re", "4g", 0.1384, 0.6793, 0], ["B", "4h", 0.0183, 0.2882, 0.5], ["B", "4h", 0.0531, 0.5669, 0.5], ["B", "4h", 0.0999, 0.9721, 0.5], ["B", "4h", 0.1306, 0.8148, 0.5], ["B", "4h", 0.208, 0.2351, 0.5], ["B", "4h", 0.2493, 0.5812, 0.5]], "relaxed_in": "r²SCAN", "starting_structure": "a calculated one from the Materials Project"}, "ground_state": {"method": "r²SCAN", "program": "our DFT code", "energy_above_hull_meV_per_atom": 0, "magnetic_order_without_4f_moments": "none"}, "notes_on_the_results": {"notes": ["The plasma frequency is 3.42 eV along c, 1.86 along a and 1.31 along b, with a root mean square of 2.37. On their own k-mesh, these sums have 0.18 states per eV and atom at the Fermi level.", "The resistivity times λ is 16.5 × 10⁻¹⁶ Ω m² along c, 54.7 along a and 112 along b, with a harmonic mean of 34.2."]}, "run_times": {"this_property": ["Our DFT code, r²SCAN single point with band energies, 7 runs (36 atoms, 144 k-points): from 19 s (bands at 46 k-points) to 60 s (bands at 650 k-points) on 16 vCPUs (AMD EPYC), summing to 4.2 min.", "BoltzTraP2, band interpolation and Boltzmann transport, 4 runs (36 atoms, 8 bands): from 3 s (46 irreducible k-points) to 5 s (650 irreducible k-points) on 4 vCPUs, summing to 16 s.", "Together these used 69 vCPU-minutes."]}}